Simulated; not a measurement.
{"formula": "K2SrNp2O7", "space_group": "I4/mmm", "property": "refractive index and optical absorption", "method": {"name": "r²SCAN by independent particles, moved to HSE06's gap, without excitons, local fields, phonons or spin–orbit coupling", "program": "dft", "known_error": "In our test on PbTe, whose gap spin–orbit coupling nearly closes, this method falsely made it a solar cell of 28% efficiency."}, "notes": ["Spin–orbit coupling, which is left out, splits a partly filled f shell, and may change the gap and this spectrum markedly.", "The onsets share the error of HSE06's gap. We have no test on such magnets, and in our tests on four magnetic dioxides of actinides HSE06 missed the measured gap by 0.3 eV on average.", "Coordinates of k are in the reciprocal axes of the conventional cell.", "The remaining notes are on the crystal's structure and ground state.", "A partly filled 5f shell has several states in r²SCAN, and a calculation can end in one that is up to 0.1 eV per atom above the lowest, with another gap and another ranking of the magnetic orders.", "The ground state's moments on neptunium are the spins alone, without the orbital moments that spin–orbit coupling brings. The real moments on neptunium, and their order, may be quite different, or they may vanish.", "r²SCAN puts the filled 5f levels of neptunium too high and the empty ones too low, so the real gap may be much wider than r²SCAN's, as it was by 1.5 to 2 eV in our tests of three dioxides.", "With spin–orbit coupling a gap in r²SCAN is usually too narrow, so it needn't be nearer the real one than the gap without.", "r²SCAN can choose the wrong magnetic order, or give one to a crystal that really has none."], "caution": "Some of these results are doubtful; see the notes after them.", "structure": {"cell": {"a": 4.323, "c": 21.756}, "sites": [["K", "4e", 0, 0, 0.1911], ["Sr", "2a", 0, 0, 0], ["Np", "4e", 0, 0, 0.4026], ["O", "2b", 0, 0, 0.5], ["O", "4e", 0, 0, 0.3126], ["O", "8g", 0, 0.5, 0.0853]], "relaxed_in": "r²SCAN", "starting_structure": "a calculated one from the Alexandria database"}, "values": {"refractive_index_at_long_wavelengths": 1.93, "electronic_permittivity": 3.73, "refractive_index_at_589_nm": 1.99, "refractive_index_at_589_nm_by_polarisation": {"across c": 2.0, "along c": 1.98}, "birefringence_at_long_wavelengths": 0.013, "birefringence_at_589_nm": 0.021, "abbe_number": null, "onset_of_direct_absorption_at_1_per_μm_eV": 3.09, "onset_above_band_gap_eV": 0.69, "onset_of_direct_absorption_at_10_per_μm_eV": 3.19, "direct_absorption_at_589_nm_per_μm": 0, "efficiency_of_an_ideal_solar_cell_0.5_μm_thick_by_direct_absorption_percent": 2.4}, "ground_state": {"method": "r²SCAN", "program": "dft", "energy_above_hull_meV_per_atom": 60, "magnetic_order": "antiferromagnetic"}, "notes_on_the_results": {"notes": ["Spin–orbit coupling takes much of r²SCAN's gap, so this spectrum, which lacks it, may be far from the real one.", "Every transition is moved up by 2.29 eV, which makes the least direct gap 3.09 eV, as in HSE06. The band gap in HSE06 is 2.40 eV, and without phonons nothing is absorbed between the two.", "The transition across r²SCAN's least direct gap, at the zone-boundary point k = (0.5, 0.5, 0), is weak: its Kane energy 2|p|²/m is 0.04 eV, as a mean over polarisations (0.06 across c and 0.00 along c). That is summed over the 2 transitions within about 0.03 eV of the lowest. The first transition at that point whose mean Kane energy is 1 eV or more lies 2.14 eV higher.", "Some polarisation reaches 1 per μm at 3.09 eV, and at 3.87 eV all of them do, a spread of 0.78 eV. By axis, it is first reached at 3.09 eV across c and 3.87 eV along c. In between, the strongest absorption falls back to 0.79 per μm, at 3.57 eV.", "Up to 10 eV, the mean ε₂, smoothed by 0.1 eV, has 7 peaks, of which the lowest in energy and the most prominent are 0.84 at 3.2 eV, 2.1 at 3.9 eV, 3.3 at 6.4 eV and 3.9 at 8.7 eV.", "The mean index rises by 0.0594 from 656 to 486 nm, for an Abbe number of 16.7, which doesn't count, since with phonons the crystal would absorb some of that light across its indirect gap.", "Sunlight (AM1.5G) offers 7.6 mA/cm² above the band gap of 2.40 eV, of which a film 500 nm thick on a mirror, with no reflection at its front, absorbs 1.3 by direct transitions. With only the radiative loss of a perfect absorber with that gap, a film's efficiency would be 2.4%. With so indirect a gap a real film also absorbs with a phonon's help, as silicon does, and could be far more efficient. That is as uncertain as the absorption near the edge.", "The shift exceeds the gap that it corrects, so the strength of the absorption near the edge is uncertain. Where that absorption is strong, the index is uncertain too, even at long wavelengths. In a magnet one shift for all transitions is crude, and those within an ion's own shell, which colour many such crystals, are missing. With Np, spin–orbit coupling could lower the edge by anything from almost nothing to about 1.2 eV, and no value from this spectrum is corrected for that. If p, d or f levels of Np form a band edge, spin–orbit coupling mixes them, which can brighten a weak or forbidden transition, though not one that parity forbids, and can shrink the spread between polarisations. r²SCAN misplaces the f levels of Np, so the transitions from or to them are unreliable."]}, "run_times": {"this_property": ["HSE06 single point with band energies, 2 runs (12 atoms, 49 k-points, spin-polarised): 2.5 min (bands at 5 k-points) and 2.9 min (bands at 4 k-points) on 16 vCPUs.", "PBEsol+U single point, 2 runs (12 atoms, 25 k-points, spin-polarised): 22 to 23 s each on 4 vCPUs (Intel Xeon).", "PBEsol+U search for the lowest filling of the orbitals (12 atoms, 25 k-points, spin-polarised, light settings): 47 s on 4 vCPUs (Intel Xeon).", "r²SCAN single point with independent-particle optics, 2 runs (12 atoms, 243 k-points, spin-polarised): 3.8 min (1 k-point for the optics, 46 empty bands) and 46 min (71 empty bands, k·p interpolation between the k-points) on 4 vCPUs (Intel Xeon).", "Together these used 4.8 vCPU-hours."]}}